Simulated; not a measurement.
{"series": "Core levels of the products of the adsorption of compounds of Ru on bare Ta(110)", "what_changes": "the ligands", "about": "These values are gathered from the members' own records, and the series may have further members that aren't given here. A pair of members is compared in the methods that have both. The methods disagree on it if two put it in opposite orders, each by more than any stated margin, and it's otherwise too close to tell if one is within that margin. Signs are counted likewise. A percentage is null where the mean size is within the margin. Agreement between methods doesn't show that they're right.", "quantities": [{"quantity": "Ru 3d5/2 binding energy from the Fermi level, in eV", "methods_and_checks": ["Plane-wave PAW DFT in VASP 6.6.1, as the difference of total energies with and without a core hole, corrected on a surface for the hole's periodic images. Each functional takes the same structure, which r²SCAN+rVV10 in our DFT code relaxed, mostly from a learned potential's proposal. Each element's binding energies are tied to one measured line, so the functionals' agreement on their size shows little, and it's their changes between members that test them. The runs have a frozen core, and on our test molecules r²SCAN's 2p shifts of Al, Si, P and S were on average 6 to 7% larger than all-electron PySCF's, by up to 0.6 eV, and some metals' were off by as large a share or more. A small shift whose initial- and final-state parts nearly cancel can be off by a larger one. A member with unlike atoms of an element gives the sort that its note names. Unless the quantity names an element, that atom can be of another element from one member to the next, as the one that binds comes first. Outside metals each face has its own zero, its vacuum level, so a change of binding energy between faces includes that of their potentials, and spectra wouldn't show it as it stands. Members can differ in their site and coverage, and their own records have the known errors."], "members": [{"member": "RuO4", "note": "3d5/2 of Ru in ORu, bonded to O, and to 2 Ta of the surface; its sort is unchecked against measurements", "r²SCAN": 279.02, "RPBE": 279.02, "PBEsol": 279.03}, {"member": "Ru(EtCp)2", "note": "3d5/2 of Ru in C14H17Ru, bonded to 7 C, and to 3 Ta of the surface; its sort is unchecked against measurements", "r²SCAN": 279.65, "RPBE": 279.65, "PBEsol": 279.64}], "agreement": {"margin": 0.1, "all methods": {"on_each_member's_sign": {"agree": 2, "disagree": 0}, "on_each_pair's_order": {"agree": 1, "disagree": 0}}, "RPBE against r²SCAN": {"on_each_member's_sign": {"agree": 2, "disagree": 0}, "on_each_pair's_order": {"agree": 1, "disagree": 0}, "mean_difference": 0.0, "mean_absolute_difference_as_percent_of_the_mean_size": 0.0, "mean_absolute_difference_in_changes_between_members_as_percent_of_their_mean_size": 0.0}, "PBEsol against r²SCAN": {"on_each_member's_sign": {"agree": 2, "disagree": 0}, "on_each_pair's_order": {"agree": 1, "disagree": 0}, "mean_difference": 0.0, "mean_absolute_difference_as_percent_of_the_mean_size": 0.0, "mean_absolute_difference_in_changes_between_members_as_percent_of_their_mean_size": 3.2}}}, {"quantity": "shift of the named atom's line from the free molecule's, in eV", "methods_and_checks": ["Plane-wave PAW DFT in VASP 6.6.1, as the difference of total energies with and without a core hole, corrected on a surface for the hole's periodic images. Each functional takes the same structure, which r²SCAN+rVV10 in our DFT code relaxed, mostly from a learned potential's proposal. Each element's binding energies are tied to one measured line, so the functionals' agreement on their size shows little, and it's their changes between members that test them. The runs have a frozen core, and on our test molecules r²SCAN's 2p shifts of Al, Si, P and S were on average 6 to 7% larger than all-electron PySCF's, by up to 0.6 eV, and some metals' were off by as large a share or more. A small shift whose initial- and final-state parts nearly cancel can be off by a larger one. A member with unlike atoms of an element gives the sort that its note names. Unless the quantity names an element, that atom can be of another element from one member to the next, as the one that binds comes first. Outside metals each face has its own zero, its vacuum level, so a change of binding energy between faces includes that of their potentials, and spectra wouldn't show it as it stands. Members can differ in their site and coverage, and their own records have the known errors."], "members": [{"member": "RuO4", "note": "3d5/2 of Ru in ORu, bonded to O, and to 2 Ta of the surface; counted from free RuO4's Ru bonded to 4 O; its sort is unchecked against measurements", "r²SCAN": -11.74, "RPBE": -11.2, "PBEsol": -10.93}, {"member": "Ru(EtCp)2", "note": "3d5/2 of Ru in C14H17Ru, bonded to 7 C, and to 3 Ta of the surface; counted from free Ru(EtCp)2's Ru bonded to 10 C; its sort is unchecked against measurements", "r²SCAN": -0.94, "RPBE": -1.05, "PBEsol": -0.9}], "agreement": {"margin": 0.1, "all methods": {"on_each_member's_sign": {"agree": 2, "disagree": 0}, "on_each_pair's_order": {"agree": 1, "disagree": 0}}, "RPBE against r²SCAN": {"on_each_member's_sign": {"agree": 2, "disagree": 0}, "on_each_pair's_order": {"agree": 1, "disagree": 0}, "mean_difference": 0.215, "mean_absolute_difference_as_percent_of_the_mean_size": 5.1, "mean_absolute_difference_in_changes_between_members_as_percent_of_their_mean_size": 6.0}, "PBEsol against r²SCAN": {"on_each_member's_sign": {"agree": 2, "disagree": 0}, "on_each_pair's_order": {"agree": 1, "disagree": 0}, "mean_difference": 0.425, "mean_absolute_difference_as_percent_of_the_mean_size": 6.7, "mean_absolute_difference_in_changes_between_members_as_percent_of_their_mean_size": 7.1}}}, {"quantity": "shift from the substrate's own line, of a surface atom that the species has changed, in eV", "methods_and_checks": ["Plane-wave PAW DFT in VASP 6.6.1, as the difference of total energies with and without a core hole, corrected on a surface for the hole's periodic images. Each functional takes the same structure, which r²SCAN+rVV10 in our DFT code relaxed, mostly from a learned potential's proposal. Each element's binding energies are tied to one measured line, so the functionals' agreement on their size shows little, and it's their changes between members that test them. The runs have a frozen core, and on our test molecules r²SCAN's 2p shifts of Al, Si, P and S were on average 6 to 7% larger than all-electron PySCF's, by up to 0.6 eV, and some metals' were off by as large a share or more. A small shift whose initial- and final-state parts nearly cancel can be off by a larger one. A member with unlike atoms of an element gives the sort that its note names. Unless the quantity names an element, that atom can be of another element from one member to the next, as the one that binds comes first. Outside metals each face has its own zero, its vacuum level, so a change of binding energy between faces includes that of their potentials, and spectra wouldn't show it as it stands. Members can differ in their site and coverage, and their own records have the known errors."], "members": [{"member": "RuO4", "note": "4f7/2 of surface Ta bonded to 10 Ta, and to 3 O of the species; its sort is unchecked against measurements", "r²SCAN": 1.83, "RPBE": 1.7, "PBEsol": 1.66}, {"member": "Ru(EtCp)2", "note": "4f7/2 of surface Ta bonded to 10 Ta, and to 3 C and Ru of the species; its sort is unchecked against measurements", "r²SCAN": 0.68, "RPBE": 0.63, "PBEsol": 0.62}], "agreement": {"margin": 0.1, "all methods": {"on_each_member's_sign": {"agree": 2, "disagree": 0}, "on_each_pair's_order": {"agree": 1, "disagree": 0}}, "RPBE against r²SCAN": {"on_each_member's_sign": {"agree": 2, "disagree": 0}, "on_each_pair's_order": {"agree": 1, "disagree": 0}, "mean_difference": -0.09, "mean_absolute_difference_as_percent_of_the_mean_size": 7.2, "mean_absolute_difference_in_changes_between_members_as_percent_of_their_mean_size": 7.0}, "PBEsol against r²SCAN": {"on_each_member's_sign": {"agree": 2, "disagree": 0}, "on_each_pair's_order": {"agree": 1, "disagree": 0}, "mean_difference": -0.115, "mean_absolute_difference_as_percent_of_the_mean_size": 9.2, "mean_absolute_difference_in_changes_between_members_as_percent_of_their_mean_size": 9.6}}}]}